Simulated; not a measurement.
{"formula": "GdBiO3", "space_group": "Cm", "property": "surface energy and band edges", "of": {"face": "(3 1 0)", "terminations": ["O, with Gd at 0.74 Å beneath it as cut", "Bi, with O at 0.29 Å beneath it as cut"]}, "method": {"name": "r²SCAN on a slab", "program": "dft"}, "notes": ["The cut isn't flat, but goes round some atoms.", "The cut breaks 6.5 Gd–O (2.24 to 2.42 Å) bonds per nm², for the two new faces together.", "The slab's two sides differ, so its energy and stress are their means, and any pair of numbers is in the order of the terminations.", "The slab is bare and stoichiometric. A learned potential (PET-OMat, with Tb for Gd) chose its cut.", "The values leave out spin–orbit coupling.", "The remaining notes are on the crystal's structure and ground state.", "With spin–orbit coupling a gap in r²SCAN is usually too narrow, so it needn't be nearer the real one than the gap without.", "r²SCAN can choose the wrong magnetic order, or give one to a crystal that really has none."], "caution": "Some of these results are doubtful; see the notes after them.", "values": {"mean_surface_energy_J_per_m2": null, "ionisation_energy_eV": null, "electron_affinity_eV": null}, "structure": {"cell": {"a": 8.934, "b": 8.694, "c": 4.452, "beta": 89.48}, "sites": [["Gd", "4b", 0, 0.2441, 0], ["Bi", "2a", 0.1872, 0, 0.5162], ["Bi", "2a", 0.7133, 0, 0.64], ["O", "2a", 0.1074, 0, 0.9812], ["O", "2a", 0.4974, 0, 0.856], ["O", "4b", 0.0345, 0.1859, 0.4924], ["O", "4b", 0.2593, 0.3202, 0.9395]], "relaxed_in": "r²SCAN", "starting_structure": "a calculated one from the Alexandria database", "slab": {"atoms": 120, "thickness_A": 16.9, "surface_cell": {"a": 8.9, "b": 13.78, "gamma": 90.2}}}, "ground_state": {"method": "r²SCAN", "program": "dft", "energy_above_hull_meV_per_atom": 72, "magnetic_order": "antiferromagnetic"}, "notes_on_the_results": {"notes": ["As cut, the slab has an electric field inside, from a polar cut or from charge that passes between its sides, and it wasn't relaxed. Another termination of this face needn't have one. Such a field tilts a slab's levels, and makes its energy depend on its thickness. So its figures are unreliable, and none is given as a value.", "The remaining notes are on the crystal's structure and ground state.", "Without spin–orbit coupling, a wide gap in r²SCAN of an oxide of Bi is typically within about 10% of the measured edge of absorption."], "on_the_method": {"known_error": "None applies, since it gives no value."}}, "run_times": {"this_property": ["The learned potential PET-OMat, first guess at the structure, which DFT may not use (20 atoms): 10 s on 4 vCPUs (AMD EPYC).", "The learned potential PET-OMat, screening and relaxations of candidate slabs, 6 runs (at most 96 atoms): from 1.7 min to 8.1 min (both of those: 1 face) on 16 vCPUs (AMD EPYC), summing to 25 min.", "r²SCAN single point, 22 runs (spin-polarised): from 12 s (20 atoms, 48 k-points) to 50 min (60 atoms, 81 k-points, cell with vacuum) on 16 vCPUs (AMD EPYC), summing to 1.9 h.", "r²SCAN single point, 2 runs (120 atoms, 28 k-points, spin-polarised, cell with vacuum): 7.2 to 27 min each on 32 vCPUs (Intel Xeon).", "r²SCAN relaxation in a fixed cell, 2 runs (4 k-points, spin-polarised, cell with vacuum): 2.2 min (60 atoms, 7 steps) and 2.5 min (100 atoms, 6 steps) on 16 vCPUs (AMD EPYC).", "r²SCAN single point with band energies (100 atoms, 9 k-points, bands at 20 k-points, spin-polarised, cell with vacuum): 7.5 min on 16 vCPUs (AMD EPYC).", "r²SCAN single point with band energies, 2 runs (20 atoms, bands at 1 k-point, spin-polarised): 18 s (18 k-points) and 26 s (30 k-points) on 4 vCPUs (AMD EPYC).", "HSE06 single point with band energies (20 atoms, 18 k-points, bands at 4 k-points, spin-polarised): 87 s on 16 vCPUs (AMD EPYC).", "HSE06 single point (60 atoms, 4 k-points, spin-polarised, cell with vacuum): 4.2 min on 16 vCPUs (AMD EPYC).", "Together these used 60 vCPU-hours.", "These runs were for 7 cuts of its faces together."]}}